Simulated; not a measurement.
{"formula": "Rh4Ir5", "space_group": "I4/mmm", "property": "Bader charges", "method": {"name": "r²SCAN, with Bader's analysis of the density", "program": "our DFT code", "known_error": "In our tests on over 100 crystals, our DFT code's and VASP's mean charges of an element differed by 0.01 e in the median, and by about 0.3 e at most, in perchlorates, where our DFT code's match a calculation with all the electrons."}, "notes": ["A Bader charge is not an oxidation state: in a salt it's usually smaller, and in an alloy it also counts how the atoms share the space.", "Our own script averages the atoms' charges, and gives any maximum of the density on a bond between two like atoms of a non-metal or metalloid to those atoms.", "Electrons between the atoms, as in an electride, count as an atom's unless the density has a maximum there.", "The values leave out spin–orbit coupling."], "values": {"mean_charges_e": {"Rh": 0.09, "Ir": -0.07}, "mean_basin_volumes_Å3": {"Rh": 13.1, "Ir": 14.7}}, "structure": {"cell": {"a": 8.108, "c": 3.826}, "sites": [["Rh", "8h", 0.3338, 0.3338, 0], ["Ir", "2a", 0, 0, 0], ["Ir", "8i", 0.335, 0, 0]], "relaxed_in": "r²SCAN", "starting_structure": "a calculated one from the Open Quantum Materials Database"}, "ground_state": {"method": "r²SCAN", "program": "our DFT code", "energy_above_hull_meV_per_atom": 0, "magnetic_order": "none"}, "run_times": {"this_property": ["Our DFT code, r²SCAN single point with Bader charges (9 atoms, 648 k-points): 27 s on 4 vCPUs (AMD EPYC)."]}}